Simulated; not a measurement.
{"formula": "C13H12O6", "space_group": "P2_1", "property": "Bader charges", "method": {"name": "r²SCAN+rVV10, with Bader's analysis of the density", "program": "our DFT code", "known_error": "In our tests on over 100 crystals, our DFT code's and VASP's mean charges of an element differed by 0.01 e in the median, and by about 0.3 e at most, in perchlorates, where our DFT code's match a calculation with all the electrons."}, "notes": ["Sites are numbered by element in the order of the structure's list, and are given only where an element's atoms differ by 0.05 e or more.", "A Bader charge is not an oxidation state: in a salt it's usually smaller, and in an alloy it also counts how the atoms share the space.", "Our own script averages the atoms' charges, and gives any maximum of the density on a bond between two like atoms of a non-metal or metalloid to those atoms.", "The remaining notes are on the crystal's structure and ground state.", "In a crystal of molecules, the gap in r²SCAN+rVV10 was typically 35 to 45% narrower than by G₀W₀ in our tests."], "structure": {"cell": {"a": 5.596, "b": 7.684, "c": 12.844, "beta": 97.95}, "sites": [["C", "2a", 0.0266, 0, 0.0231], ["C", "2a", 0.0189, 0.3996, 0.5671], ["C", "2a", 0.0849, 0.9793, 0.3529], ["C", "2a", 0.1012, 0.9009, 0.5352], ["C", "2a", 0.1508, 0.437, 0.1453], ["C", "2a", 0.1925, 0.5638, 0.2376], ["C", "2a", 0.2333, 0.4546, 0.9676], ["C", "2a", 0.3091, 0.0601, 0.3755], ["C", "2a", 0.322, 0.9851, 0.5579], ["C", "2a", 0.3549, 0.4727, 0.0807], ["C", "2a", 0.3879, 0.6892, 0.2077], ["C", "2a", 0.4268, 0.0651, 0.4779], ["C", "2a", 0.4469, 0.9897, 0.6686], ["H", "2a", -0.0093, 0.9792, 0.2731], ["H", "2a", 0.0215, 0.836, 0.5968], ["H", "2a", 0.0255, 0.6263, 0.2527], ["H", "2a", 0.132, 0.3031, 0.1704], ["H", "2a", 0.1921, 0.3358, 0.5845], ["H", "2a", 0.2363, 0.3152, 0.9469], ["H", "2a", 0.3516, 0.8277, 0.2115], ["H", "2a", 0.3828, 0.8828, 0.7151], ["H", "2a", 0.3924, 0.1196, 0.3128], ["H", "2a", 0.3996, 0.6284, 0.5038], ["H", "2a", 0.4884, 0.8878, 0.9006], ["H", "2a", 0.4942, 0.5467, 0.9], ["O", "2a", 0.0691, 0.9837, 0.9239], ["O", "2a", 0.1827, 0.0443, 0.0931], ["O", "2a", 0.3009, 0.4808, 0.33], ["O", "2a", 0.3188, 0.559, 0.8918], ["O", "2a", 0.4068, 0.1517, 0.7194], ["O", "2a", 0.416, 0.6513, 0.1022]], "relaxed_in": "r²SCAN+rVV10", "starting_structure": "a measured one from the Crystallography Open Database"}, "values": {"mean_charges_e": {"C": 0.41, "H": 0.12, "O": -1.14}, "charges_of_unlike_sites_e": {"C1": 1.64, "C2": -0.03, "C3": -0.06, "C4": -0.04, "C5": 0.38, "C6": 0.52, "C7": 0.59, "C8": -0.04, "C9": -0.02, "C10": 0.47, "C11": 1.0, "C12": -0.03, "C13": 0.98, "H1": 0.07, "H2": 0.07, "H3": 0.11, "H4": 0.12, "H5": 0.09, "H6": 0.09, "H7": 0.1, "H8": 0.02, "H9": 0.03, "H10": 0.08, "H11": 0.09, "H12": 0.63, "O1": -1.12, "O2": -1.25, "O3": -1.11, "O4": -1.17, "O5": -1.09, "O6": -1.1}, "mean_basin_volumes_Å3": {"C": 8.4, "H": 5.9, "O": 15.0}}, "ground_state": {"method": "r²SCAN+rVV10", "program": "our DFT code", "energy_above_hull_meV_per_atom": 266, "magnetic_order": "none"}, "notes_on_the_results": {"notes": ["The remaining notes are on the crystal's structure and ground state.", "Its volume ends 6% smaller than in the measured structure from which it began. The calculation leaves out thermal and zero-point expansion."]}, "run_times": {"this_property": ["Our DFT code, r²SCAN+rVV10 single point with Bader charges (62 atoms, 72 k-points): 49 s on 16 vCPUs (Intel Xeon)."]}}